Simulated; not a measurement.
{"formula": "WMoS4", "space_group": "P-6m2", "property": "dielectric response", "method": {"name": "r²SCAN perturbation theory for the field, and r²SCAN+rVV10 finite displacements for the vibrations, at 0 K", "program": "our DFT code"}, "notes": ["In our tests on crystals that have gaps under 1.5 eV and no Pb or Bi, the electronic permittivity was up to 40% off.", "The indices and the reflectance, at normal incidence, hold well below the gap and above the vibrations, and the polarisability is by Clausius and Mossotti's relation. A single permittivity is a mean over directions, and the single index and the reflectance follow from the mean electronic permittivity. The principal indices are listed lowest first, and the birefringence is their spread.", "Tensors have x along a and y in the plane of a and b, and a Born tensor is that of the atom at its site's listed position, with a row for each direction of the field. An element's sites are numbered in the structure's order.", "The listed frequencies are harmonic, at Γ and transverse, with each degenerate set given once. Stability away from Γ wasn't calculated.", "The static permittivity is for a cell that keeps its shape, so it leaves out any part from a piezoelectric strain.", "The values leave out spin–orbit coupling."], "caution": "The crystal's structure or ground state is in some doubt; see the notes after the results.", "structure": {"cell": {"a": 3.171, "c": 12.464}, "sites": [["W", "1a", 0, 0, 0], ["Mo", "1d", "1/3", "2/3", 0.5], ["S", "2g", 0, 0, 0.3751], ["S", "2h", "1/3", "2/3", 0.1253]], "relaxed_in": "r²SCAN+rVV10", "starting_structure": "a calculated one from the Alexandria database"}, "values": {"static_permittivity": 11.3, "electronic_permittivity": 11.2, "ionic_permittivity": 0.06, "refractive_index": 3.35, "principal_refractive_indices": [2.367, 3.743, 3.743], "birefringence": 1.375, "reflectance_below_the_gap": 0.292, "electronic_polarisability_Å3_per_formula_unit": 20.0, "static_permittivity_tensor": [[14.1, 0, 0], [0, 14.1, 0], [0, 0, 5.62]], "electronic_permittivity_tensor": [[14.0, 0, 0], [0, 14.0, 0], [0, 0, 5.6]], "born_charges_e": [{"site": "W", "mean": -0.4, "tensor": [[-0.42, 0, 0], [0, -0.42, 0], [0, 0, -0.36]]}, {"site": "Mo", "mean": -0.74, "tensor": [[-0.87, 0, 0], [0, -0.87, 0], [0, 0, -0.46]]}, {"site": "S1", "mean": 0.37, "tensor": [[0.44, 0, 0], [0, 0.44, 0], [0, 0, 0.25]]}, {"site": "S2", "mean": 0.19, "tensor": [[0.21, 0, 0], [0, 0.21, 0], [0, 0, 0.16]]}], "infrared_active_frequencies_cm-1": [28, 49, 356, 384, 440, 472], "permittivity_that_each_adds": [0.0, 0.0, 0.01, 0.04, 0.0, 0.0], "other_optical_frequencies_cm-1": [286, 297, 412, 424], "highest_polar_longitudinal_frequency_cm-1": 473}, "ground_state": {"method": "r²SCAN+rVV10", "program": "our DFT code", "energy_above_hull_meV_per_atom": 0, "magnetic_order": "none"}, "repeats": [{"of": "the dielectric response", "report": ["The electronic permittivity wasn't repeated. The second code's response to finite fields didn't converge.", "VASP calculated the Born charges from Berry phases, and the vibrations at Γ from displacements, in r²SCAN+rVV10, for the crystal as our DFT code relaxed it.", "Born charges in e, as means over directions: W −0.37, Mo −0.71 (principal values −0.85, −0.85 and −0.44), S1 +0.36, S2 +0.18.", "Optical vibrations at Γ, without the longitudinal shift, in cm⁻¹: 28* (×2), 49*, 286 (×2), 296 (×2), 355* (×2), 384* (×2), 412, 424, 439*, 472*. Those marked * are infrared-active. The lowest one's kinetic energy is 37% Mo, 34% S and 29% W, and the highest one's 61% S and 39% Mo. With our DFT code's electronic permittivity, the highest frequency with the field of a long polar wave is 472 cm⁻¹.", "With our DFT code's electronic part, whose mean is 11.21, VASP's charges and vibrations give a static permittivity of 14.1 in the plane of a and b and 5.62 along c, with a mean of 11.3. The polar vibrations' mean frequency, weighted by what each adds and taken over inverse squares, is 385 cm⁻¹. That leaves out those under 355 cm⁻¹, which together add under 0.01.", "The repeat took the electronic permittivity from our DFT code, so it doesn't test that."]}], "notes_on_the_results": {"notes": ["Of the 0.06 that the ions add to the mean permittivity, 0.04 comes from the vibration at 384 cm⁻¹ (kinetic energy 60% S and 40% Mo) and 0.01 from that at 356 cm⁻¹ (74% S and 26% W). The polar vibrations' mean frequency, weighted by what each adds and taken over inverse squares, is 385 cm⁻¹. That leaves out those under 356 cm⁻¹, which together add under 0.01.", "The lowest optical vibration's kinetic energy is 37% Mo, 34% S and 29% W, and the highest one's 61% S and 39% Mo.", "The remaining notes are on the crystal's structure and ground state.", "The crystal's relaxation began in space group P3m1 with 6 atoms in the primitive cell, and ended within 0.03 Å of the higher symmetry of space group P-6m2.", "At its size, the gap in r²SCAN+rVV10 is typically 20 to 40% too narrow, by our tests, and can be under half the real one."], "on_the_method": {"known_error": "In our tests against measurements, in r²SCAN, electronic permittivities over 5, in transition metals' compounds, were typically 16% too high (12 crystals), and static ones under 20 in those compounds were 13% off (10, mostly measured at room temperature)."}}, "run_times": {"this_property": ["Our DFT code, r²SCAN+rVV10 finite-difference Γ-point phonons with their ground state (6 atoms, 225 k-points): 67 s on 16 vCPUs (AMD EPYC).", "Our DFT code, r²SCAN DFPT permittivity and Born charges with their ground state (6 atoms, 225 k-points, 4,704-point non-uniform k-mesh for the field's response in a reduced basis): 8.3 min on 16 vCPUs (AMD EPYC).", "Together these used 2.5 vCPU-hours."]}}